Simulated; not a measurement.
{"formula": "Si2SeS3", "space_group": "Cm", "property": "point defect", "of": {"defect": "Ni on Si's site"}, "method": {"name": "r²SCAN+rVV10 supercell at one k-point, searched from several starting structures in PBEsol, corrected for its size, and set against HSE06's band edges", "program": "VASP 6.6.1, with our DFT code for the band edges and the permittivity, and pydefect 0.10.1 for the correction", "known_error": "Twenty-nine levels of Ti to Cu, nearly all in tetrahedral semiconductors, were 0.2 eV from measured ones on average, but both in gaps of over 3.5 eV were 0.8 too high; formation energies were 0.5 eV off for Schottky and Frenkel pairs, nearly all in halides, and a like calculation of neutral oxygen vacancies was 0.8 eV off."}, "notes": ["Charges from +2 to −4 were calculated, in a supercell of 48 atoms whose images lie 11.2 Å apart. There, at one mean-value k-point, away from Γ, VASP relaxed 40 defect structures with PBEsol, and then, with r²SCAN+rVV10, the best at each charge that the defect held. A relaxation stops, often at its first step in the second functional, once it is predicted to gain under 4 meV more in the first or 8 meV in the second, and that gain is counted. One that runs out of steps may have up to 50 meV left. The size correction (after Kumagai and Oba) uses a static permittivity of 3.7 to 8.0 by axis.", "The remaining notes are on the crystal's structure and ground state.", "The gap in r²SCAN+rVV10 is typically 20 to 30% too narrow, by our tests."], "caution": "Some of these results are doubtful; see the notes after them.", "values": {"host_band_gap_eV": 3.49, "stable_charges": [1, 0, -1, -2], "transition_levels": [{"charges": "+1/0", "above_valence_band_eV": 0.15, "below_conduction_band_eV": 3.34}, {"charges": "0/-1", "above_valence_band_eV": 1.49, "below_conduction_band_eV": 2.0}, {"charges": "-1/-2", "above_valence_band_eV": 2.69, "below_conduction_band_eV": 0.8}], "formation_energy_with_fermi_level_at_valence_band_top_eV": {"+1": 2.3, "0": 2.45, "-1": 3.94, "-2": 6.63}, "formation_energy_with_fermi_level_in_mid_gap_eV": 2.19, "growth_for_these_energies": {"favours_the_defect": "most", "chemical_potentials_from_elements_at_0_K_eV": {"Ni": -1.04, "Si": -1.51}, "in_equilibrium_with": ["the phases into which the crystal would decompose, in its place", "solid SiSe₂ (structure by analogy)", "solid NiSe₂ from the Materials Project"]}, "unpaired_electrons": {"+1": null, "0": null, "-1": null, "-2": 2}, "capture_of_a_carrier": {"charge_before": -2, "captures": "hole", "zero_phonon_line_eV": 2.69, "relaxation_energy_eV": 0.27, "mean_phonon_energy_meV": 35, "huang_rhys_factor": 7.5, "classical_barrier_to_nonradiative_capture_eV": 5.51, "emission_peak_if_radiative_eV": 2.43, "emission_width_at_300_K_eV": 0.3}}, "structure": {"cell": {"a": 11.173, "b": 5.597, "c": 5.618, "beta": 119.97}, "sites": [["Si", "4b", 0, 0.2472, 0], ["Se", "2a", 0.3722, 0, 0.6461], ["S", "2a", 0.1181, 0, 0.9115], ["S", "2a", 0.6164, 0, 0.3186], ["S", "2a", 0.8865, 0, 0.1012]], "relaxed_in": "r²SCAN+rVV10", "starting_structure": "a calculated one from the Open Quantum Materials Database"}, "ground_state": {"method": "r²SCAN+rVV10", "program": "our DFT code", "energy_above_hull_meV_per_atom": 13, "magnetic_order": "none"}, "notes_on_the_results": {"notes": ["Aligned by the mean electrostatic potential, HSE06's valence-band top lies 0.41 eV below r²SCAN+rVV10's, and its conduction-band bottom 0.29 eV above r²SCAN+rVV10's, whose gap is 2.79 eV with the supercell's settings. Unless it is said below, a deep level stays put while those edges move, so its depth changes by that edge's shift.", "At a charge of −2, with two unpaired electrons and 79% of the atoms' spin on one Ni, it has 3 S at 2.26 to 2.29 Å, 1 Se at 2.45 Å and 1 Si at 2.72 Å, where Si had 3 S at 2.14 Å, 1 Se at 2.27 Å and 1 Si at 2.77 Å, and lies 0.3 Å off the site. At a charge of −1, with three unpaired electrons and 61% of the atoms' spin on one Ni, it has 3 S at 2.23 Å and 1 Se at 2.36 Å, where Si had 3 S at 2.14 Å and 1 Se at 2.27 Å. At a charge of 0, it has 3 S at 2.13 Å and 1 Se at 2.28 Å, where Si had 3 S at 2.14 Å and 1 Se at 2.27 Å, and lies 0.4 Å off the site. At a charge of +1, with one unpaired electron and 37% of the atoms' spin on one Ni, it has 3 S at 2.12 Å and 1 Se at 2.26 Å, where Si had 3 S at 2.14 Å and 1 Se at 2.27 Å.", "These energies put the crystal 13 meV per atom above its competing phases of other formulas, which is within the functional's error, so it is taken as level with them, which narrows the chemical potentials' range or fixes them.", "At a charge of −2 the defect can capture a hole from the valence-band top, which frees 2.69 eV. The atoms then move, by 2.6 amu^½ Å in mass-weighted distance, and give 0.27 eV to phonons, so the emission peaks at 2.43 eV. Of that relaxation, 0.10 eV is the correction for the cell's size, mostly for the ions' polarisation beyond it. The motion and its forces are only those within the cell. By the forces that set off that motion, the phonons' mean energy is 35 meV, and so the Huang–Rhys factor is 7.5. That makes the band 0.23 eV wide at half its height in the cold, and 0.30 eV at 300 K. The two states' parabolas cross 5.5 eV up, which is the classical barrier to capture without light. Any error in HSE06's gap passes into these energies. Stiff modes rule the phonons' mean energy, so the Huang–Rhys factor is a lower bound. This isn't the light of a transition within Ni's own d or f shells, which wasn't calculated. In our tests in GaN, this method's emission peaks were 0.15 to 0.9 eV too low.", "Where Ni has a partly filled d or f shell, its levels are less sure, since r²SCAN misplaces such a shell. The spin isn't settled, since with three unpaired electrons the charge of +1 lies only about 0.07 eV higher than with one; and with two unpaired electrons the charge of 0 lies only about 0.09 eV higher than with none; and with one unpaired electron the charge of −1 lies only about 0.01 eV higher than with three.", "With the Fermi level at the valence-band top, the formation energy is 3.48 eV at a charge of +2, 11.50 eV at −3 and 16.76 eV at −4. By these runs those charges are never stable, and in a larger cell the defect may not keep them.", "With the Fermi level less than 0.18 eV below the conduction-band bottom its energy is below zero, so it would form until it had pushed the Fermi level back.", "The size correction reaches 1.6 eV, so the energy at a charge of −2 is less sure. The level (+1/0) lies inside r²SCAN's own valence band, and would leave the gap if it moved with that edge to HSE06's. Only the nearest neighbours are listed, so longer bonds may be left out. HSE06 often makes so wide a gap too narrow, by a few tenths of an eV or, in the widest, by over 2 eV, so levels may lie further from one edge or both than is given, and one just inside the true gap may be missed. The edges' error also passes into the formation energies of charged states, and of those with a shallow or localised carrier."]}, "run_times": {"this_property": ["Our DFT code, r²SCAN single point, 2 runs (6 atoms): 8 s (4×4×4 k-mesh) and 14 s (245 k-points) on 4 vCPUs (AMD EPYC).", "Our DFT code, r²SCAN single point with band energies, 4 runs (6 atoms): from 8 s (4×4×4 k-mesh, bands at 10 k-points) to 18 s (4×4×4 k-mesh, bands at 132 k-points) on 4 vCPUs (AMD EPYC), summing to 46 s.", "Our DFT code, HSE06 single point with band energies (6 atoms, 4×4×4 k-mesh, bands at 2 k-points): 34 s on 16 vCPUs (AMD EPYC).", "Our DFT code, r²SCAN DFPT Γ-point phonons, permittivity and Born charges with their ground state (6 atoms, 4×4×4 k-mesh, further k-points of its own for the field's response): 16 s on 16 vCPUs (AMD EPYC).", "pydefect, finite-size charge corrections, 46 runs: 2 to 3 s each on 4 vCPUs, summing to 2.0 min.", "Its runs, timed or not, include those on the perfect crystal, and any on an element, but not those behind its hull of competing phases."]}}